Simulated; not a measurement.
{"formula": "CrVO4", "space_group": "Imma", "property": "electric field gradients and quadrupole couplings", "method": {"name": "r²SCAN+U (U = 1 eV on Cr and 1 eV on V)", "program": "dft", "known_error": "In our tests on 74 crystals, none a known magnet or with a U, 83 quadrupole couplings lay typically 10% from the measured ones, but small ones can be far off, and in four salts with nearly degenerate d orbitals Fe's Mössbauer splittings were mostly 1.6 to 3 times too large."}, "notes": ["The gradients are for atoms at rest. Vzz is the tensor's principal value of largest size. A coupling is the size of eQVzz/h, for the isotope's tabulated quadrupole moment Q (Stone, IAEA, INDC(NDS)-0833, 2021). A site's number counts its element's sites in the structure's order.", "The gradients are those of the magnetic state, whose order, uneven filling of the orbitals or slight distortion can give a site a gradient or an asymmetry that the structure's symmetry forbids. Where it makes a site's atoms differ, the largest is given. An NQR line leaves out the hyperfine field of that order, which would split it.", "The remaining notes are on the crystal's structure and ground state.", "In our tests on oxides, the gap in r²SCAN with a U missed measured ones by 0.5 eV on average, and was about as often too wide as too narrow.", "r²SCAN+U can choose the wrong magnetic order, or give one to a crystal that really has none."], "values": {"sites": {"Cr": {"Vzz_1e21_V_per_m2": 2.91, "asymmetry": 0.54, "isotope": "53Cr", "quadrupole_coupling_size_MHz": 10.5, "highest_NQR_line_MHz": 5.52}, "V": {"Vzz_1e21_V_per_m2": -8.88, "asymmetry": 0.32, "Vzz_axis": "along b", "isotope": "51V", "quadrupole_coupling_size_MHz": 11.2, "highest_NQR_line_MHz": 2.37}, "O1": {"Vzz_1e21_V_per_m2": -5.81, "asymmetry": 0.52, "isotope": "17O", "quadrupole_coupling_size_MHz": 3.6, "highest_NQR_line_MHz": 1.03}, "O2": {"Vzz_1e21_V_per_m2": -3.42, "asymmetry": 0.75, "isotope": "17O", "quadrupole_coupling_size_MHz": 2.12, "highest_NQR_line_MHz": 0.583}}}, "structure": {"cell": {"a": 5.984, "b": 6.102, "c": 6.65}, "sites": [["Cr", "4c", 0.25, 0.25, 0.25], ["V", "4e", 0, 0.25, 0.7022], ["O", "8h", 0, 0.0412, 0.2312], ["O", "8i", 0.2246, 0.25, 0.549]], "relaxed_in": "r²SCAN+U (U = 1 eV on Cr and 1 eV on V)", "starting_structure": "a calculated one from the Alexandria database"}, "ground_state": {"method": "r²SCAN+U", "program": "dft", "energy_above_hull_meV_per_atom": 41, "magnetic_order": "antiferromagnetic"}, "notes_on_the_results": {"notes": ["By Löwdin's projections, V's d orbitals hold 3.18 electrons, and dxy + dx²−y² − (dxz + dyz)/2 − dz² is −0.11, with z along the axis of Vzz. These counts move charge from anions to cations, so they compare only between sites with like neighbours, and to about 0.03 electron. A positive imbalance makes Vzz more positive, but uneven p orbitals, which aren't counted, often outweigh it.", "The remaining notes are on the crystal's structure and ground state.", "The crystal lies 41 meV per atom above another structure of this formula, a measured one (COD 1537316) in space group Cmcm."]}, "run_times": {"this_property": ["r²SCAN+U single point with electric field gradients (24 atoms, 144 k-points, spin-polarised): 36 s on 16 vCPUs (Intel Xeon).", "r²SCAN+U single point (24 atoms, 144 k-points, spin-polarised): 49 s on 16 vCPUs (Intel Xeon).", "Together these used 23 vCPU-minutes."]}}